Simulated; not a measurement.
{"formula": "TbCoO3", "space_group": "Pnma", "property": "band gap under pressure", "method": {"name": "r²SCAN+U (U = 2.3 eV on Co), from cells of slightly less and more volume with the shape and atoms relaxed, at 0 K", "program": "our DFT code", "known_error": "In our tests of r²SCAN on nine mostly stiff crystals without moments, the gap's dE/d ln V was on average 1.0 eV from the measured one and its dE/dP 7 meV per GPa, though a soft crystal's error per GPa can be many times that; none of those tests used our PAW files with 4f in the core."}, "notes": ["With 4f held in the core, the band edges are those of the other electrons, and the real crystal may have a 4f level between them.", "The remaining notes are on the crystal's structure and ground state.", "Tb is calculated as trivalent, with its 4f electrons held in the core, so their moment and levels are left out. Its PAW file is pslibrary's, regenerated with an added f projector that was set by agreement with VASP.", "Tb's filled 4f level can really lie above the anions' bands, and narrow the gap greatly.", "In a compound of low-spin Fe, Co or Ni without moments, the gap in r²SCAN+U can be too wide as well as too narrow."], "caution": "Some of these results are doubtful; see the notes after them.", "structure": {"cell": {"a": 5.398, "b": 7.393, "c": 5.161}, "sites": [["Tb", "4c", 0.0655, 0.25, 0.4832], ["Co", "4a", 0, 0, 0], ["O", "4c", 0.4773, 0.25, 0.5923], ["O", "8d", 0.202, 0.5472, 0.6979]], "relaxed_in": "r²SCAN+U (U = 2.3 eV on Co)", "starting_structure": "a measured one from the Crystallography Open Database"}, "values": {"gap_slope_with_pressure_meV_per_GPa": 4.5, "gap_slope_with_log_volume_eV": -1.0, "least_direct_gap_slope_with_log_volume_eV": -0.79, "hydrostatic_bulk_modulus_GPa": 220}, "ground_state": {"method": "r²SCAN+U", "program": "our DFT code", "energy_above_hull_meV_per_atom": 0, "band_gap_eV": 1.89, "magnetic_order_without_4f_moments": "none"}, "notes_on_the_results": {"notes": ["With 2% less and more volume (steps of 0.02 in ln V), and the shape and atoms relaxed, the pressure changes by +4.59 and −4.21 GPa, which is a bulk modulus of 220 GPa. Each 1% of volume changes a by 0.40%, b by 0.29% and c by 0.31%.", "The r²SCAN+U gap changes by +19 meV when squeezed and by −21 meV when stretched, so dE/d ln V is −1.00 eV and dE/dP is 4.5 meV per GPa.", "The least direct gap changes by +15 meV when squeezed and by −16 meV when stretched, so its dE/d ln V is −0.79 eV and its dE/dP is 3.6 meV per GPa.", "A slope of under 1 eV in the volume is within the method's error, so even its sign is unsure.", "The remaining notes are on the crystal's structure and ground state.", "Learned potentials relaxed some other structures of this formula and put them higher, and DFT didn't calculate them, so one may still be lower."]}, "run_times": {"this_property": ["Our DFT code, r²SCAN+U relaxation in a fixed cell, 8 runs (20 atoms, 200 k-points): from 16 s (3 steps) to 35 s (4 steps) on 16 vCPUs (AMD EPYC), summing to 3.2 min.", "Our DFT code, r²SCAN+U single point with band energies, 3 runs (20 atoms, 200 k-points, bands at 45 k-points): 12 to 15 s each on 16 vCPUs (AMD EPYC), summing to 40 s.", "Together these used 62 vCPU-minutes."]}}